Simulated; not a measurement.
{"formula": "ZrV4S8", "space_group": "P6_3/mmc", "property": "electric field gradients and quadrupole couplings", "method": {"name": "r²SCAN", "program": "dft", "known_error": "In our tests on 74 crystals, none a known magnet or with a U, 83 quadrupole couplings lay typically 10% from the measured ones, but small ones can be far off, and in four salts with nearly degenerate d orbitals Fe's Mössbauer splittings were mostly 1.6 to 3 times too large."}, "notes": ["The gradients are for atoms at rest. Vzz is the tensor's principal value of largest size. A coupling is the size of eQVzz/h, for the isotope's tabulated quadrupole moment Q (Stone, IAEA, INDC(NDS)-0833, 2021). A site's number counts its element's sites in the structure's order.", "The remaining notes are on the crystal's structure and ground state.", "A non-collinear magnetic order, of which none was calculated, may be lower.", "r²SCAN can choose the wrong magnetic order, or give one to a crystal that really has none."], "caution": "Some of these results are doubtful; see the notes after them.", "structure": {"cell": {"a": 6.509, "c": 12.609}, "sites": [["Zr", "2a", 0, 0, 0], ["V", "2b", 0, 0, 0.25], ["V", "6h", 0.4919, 0.9838, 0.25], ["S", "4f", "1/3", "2/3", 0.131], ["S", "12k", 0.1686, 0.3372, 0.6345]], "relaxed_in": "r²SCAN", "starting_structure": "a guess, made by putting other elements into a known structure and scaling its cell"}, "values": {"sites": {"Zr": {"Vzz_1e21_V_per_m2": -10.3, "asymmetry": 0.03, "isotope": "91Zr", "quadrupole_coupling_size_MHz": 44.0, "highest_NQR_line_MHz": 13.2}, "V1": {"Vzz_1e21_V_per_m2": -3.18, "asymmetry": 0.7, "Vzz_axis": "along c", "isotope": "51V", "quadrupole_coupling_size_MHz": 4.0, "highest_NQR_line_MHz": 0.813}, "V2": {"Vzz_1e21_V_per_m2": 4.18, "asymmetry": 0.32, "isotope": "51V", "quadrupole_coupling_size_MHz": 5.25, "highest_NQR_line_MHz": 1.11}, "S1": {"Vzz_1e21_V_per_m2": -4.64, "asymmetry": 0.07, "isotope": "33S", "quadrupole_coupling_size_MHz": 7.79, "highest_NQR_line_MHz": 3.9}, "S2": {"Vzz_1e21_V_per_m2": -1.57, "asymmetry": 0.82, "isotope": "33S", "quadrupole_coupling_size_MHz": 2.63, "highest_NQR_line_MHz": 1.46}}}, "ground_state": {"method": "r²SCAN", "program": "dft", "energy_above_hull_meV_per_atom": 106, "magnetic_order": "antiferromagnetic"}, "notes_on_the_results": {"notes": ["By Löwdin's projections, V1's d orbitals hold 3.91 electrons, and dxy + dx²−y² − (dxz + dyz)/2 − dz² is −0.06, with z along the axis of Vzz; V2's d orbitals hold 3.88 electrons, and dxy + dx²−y² − (dxz + dyz)/2 − dz² is +0.13, with z along the axis of Vzz. These counts move charge from anions to cations, so they compare only between sites with like neighbours, and to about 0.03 electron. A positive imbalance makes Vzz more positive, but uneven p orbitals, which aren't counted, often outweigh it.", "The gradients are those of the magnetic state, whose order, uneven filling of the orbitals or slight distortion can give a site a gradient or an asymmetry that the structure's symmetry forbids. Where it makes a site's atoms differ, the largest is given. Vzz runs from −3.27 to +4.18 at V2. An NQR line leaves out the hyperfine field of that order, which would split it.", "Where the asymmetry is near 1, Vzz's sign and axis say little.", "The remaining notes are on the crystal's structure and ground state.", "In its magnetic order, a distortion shifts atoms by up to 0.01 Å, which is averaged out in the structure that is given.", "Calculated moments can open a gap as narrow as this crystal's in one that is really a metal, as r²SCAN's do in TaSe₂, though a real gap may also be wider."]}, "run_times": {"this_property": ["r²SCAN single point with electric field gradients (52 atoms, 128 k-points, spin-polarised): 8.8 min on 16 vCPUs (AMD EPYC).", "r²SCAN single point (52 atoms, 128 k-points, spin-polarised): 17 min on 16 vCPUs (AMD EPYC).", "Together these used 6.7 vCPU-hours."]}}